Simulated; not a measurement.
{"formula": "Nb14IrGa", "space_group": "Cmmm", "property": "plasma frequency and Fermi velocity", "method": {"name": "r²SCAN", "program": "The DFT code and BoltzTraP2 26.3.1", "known_error": "In our tests on 28 metals, its plasma frequencies missed the measured ones by 13% in the median and were mostly too high, most of all in the magnets Fe and FeSn, at 1.7 and 2.6 times the measured."}, "notes": ["BoltzTraP2 interpolated the bands from 6400 irreducible k-points. The sums over the Fermi surface are at 300 K, without spin–orbit coupling. The plasma frequency is Drude's, unscreened. All electrons are taken to have one mean free path λ, which isn't calculated. Correlations that make electrons heavier are left out."], "values": {"plasma_frequency_eV": 4.66, "rms_fermi_velocity_1e5_m_per_s": 4.2, "resistivity_times_mean_free_path_1e-16_ohm_m2": 10.2, "lowest_plasma_frequency_eV": 3.91, "highest_plasma_frequency_eV": 5.69, "resistivity_times_mean_free_path_along_best_axis_1e-16_ohm_m2": 7.01, "resistivity_times_mean_free_path_along_worst_axis_1e-16_ohm_m2": 14.9}, "structure": {"cell": {"a": 6.686, "b": 9.141, "c": 9.18}, "sites": [["Nb", "2a", 0, 0, 0], ["Nb", "2b", 0.5, 0, 0], ["Nb", "4e", 0.25, 0.25, 0], ["Nb", "4f", 0.25, 0.25, 0.5], ["Nb", "8n", 0, 0.2454, 0.2579], ["Nb", "8o", 0.2578, 0, 0.2551], ["Ir", "2c", 0.5, 0, 0.5], ["Ga", "2d", 0, 0, 0.5]], "relaxed_in": "r²SCAN", "starting_structure": "a calculated one from the Alexandria database"}, "ground_state": {"method": "r²SCAN", "program": "dft", "energy_above_hull_meV_per_atom": 45, "magnetic_order": "none"}, "notes_on_the_results": {"notes": ["The plasma frequency is 5.69 eV along a, 4.17 along b and 3.91 along c, with a root mean square of 4.66. On their own k-mesh, these sums have 0.83 states per eV and atom at the Fermi level.", "The resistivity times λ is 7.01 × 10⁻¹⁶ Ω m² along a, 11.9 along b and 14.9 along c, with a harmonic mean of 10.2."]}, "run_times": {"this_property": ["r²SCAN single point with band energies, 19 runs (16 atoms, 144 k-points): from 13 s (bands at 55 k-points) to 94 s (bands at 914 k-points) on 16 vCPUs (Intel Xeon), summing to 22 min.", "BoltzTraP2, band interpolation and Boltzmann transport, 5 runs (16 atoms, 15 bands): from 3 s (55 irreducible k-points) to 31 s (2,316 irreducible k-points) on 4 vCPUs, summing to 54 s.", "BoltzTraP2, band interpolation and Boltzmann transport (16 atoms, 15 bands, 6,400 irreducible k-points): 79 s on 32 vCPUs (AMD EPYC).", "Together these used 6.5 vCPU-hours."]}}